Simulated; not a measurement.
{"formula": "BaEuAg2S2F2", "space_group": "P4mm", "property": "optical response and colour of a metal", "method": {"name": "r²SCAN", "program": "dft", "known_error": "In our tests on 21 metals, its reflectance near 633 nm missed the measured one by 4 percentage points in the median, but by 19 to 28 in copper, TiN and AuAl₂, and in an earlier test by 38 in VN."}, "notes": ["The spectrum is that of independent particles, without local fields or spin–orbit coupling. The free electrons' damping isn't calculated, but taken as 0.1 eV. The transitions between bands are smeared by 0.1 eV, and their lifetimes, which would smooth peaks and dips, are left out.", "A reflectance is a flat surface's at normal incidence, and the colour is that of its mirror reflection in daylight. They and ε are means over polarisations. The film is free-standing and has that mean ε, and the sunlight is AM1.5G. The sphere is far smaller than the wavelength, and a value for a range is a mean over photon energy.", "r²SCAN puts the filled d bands of Ag too high, so any transitions from them begin too low, in a true metal by some tenths of an eV. These are the figures of the magnetic order that is given, and can change much with that order. The plasma energy and colour can be far off if the moments are false. r²SCAN misplaces the f levels of Eu, so the transitions from or to them are unreliable.", "The remaining notes are on the crystal's structure and ground state.", "r²SCAN can make the volume of a compound of divalent Eu 5% too small.", "r²SCAN can choose the wrong magnetic order in a metal."], "caution": "Some of these results are doubtful; see the notes after them.", "structure": {"cell": {"a": 4.129, "c": 9.26}, "sites": [["Ag", "2c", 0.5, 0, 0], ["Ba", "1a", 0, 0, 0.347], ["Eu", "1b", 0.5, 0.5, 0.6735], ["S", "1a", 0, 0, 0.8143], ["S", "1b", 0.5, 0.5, 0.1889], ["F", "2c", 0.5, 0, 0.5241]], "relaxed_in": "r²SCAN", "starting_structure": "a calculated one from the Open Quantum Materials Database"}, "values": {"unscreened_plasma_energy_of_free_electrons_eV": null, "polarisation_of_plasmon_and_onset": "none, as they are those of the mean ε", "lowest_plasmon_eV": null, "interband_onset_eV": null, "reflectance_percent": {"450 nm": 19, "550 nm": 19, "633 nm": 17, "650 nm": 17}, "permittivity_at_633_nm": {"ε1": 5.7, "ε2": 0.39}, "interband_ε2": {"0.5 eV": 1.3, "0.75 eV": 0.91, "1 eV": 1.1, "1.25 eV": 1.1, "1.5 eV": 0.67, "2 eV": 0.34, "3 eV": 1.2, "5 eV": 5.0}, "colour_CIELAB": {"L*": 50, "a*": -2, "b*": -2, "C*": 2}, "sunlight_absorbed_by_an_opaque_piece_percent": 83, "daylight_through_a_10_nm_film_percent": 86, "width_of_hyperbolic_range_eV": 0.0, "absorption_of_a_small_sphere_in_water_um2_per_um3": {"400 to 700 nm": 2.3, "700 to 1350 nm": 1.6}, "mean_interband_ε2_from_800_to_2500_nm": 0.99}, "ground_state": {"method": "r²SCAN", "program": "dft", "energy_above_hull_meV_per_atom": 38, "magnetic_order": "ferromagnetic", "kind_of_order_is_decided_in_this_method": false}, "notes_on_the_results": {"notes": ["In this method it is a semimetal, whose few free carriers depend on how the Fermi level is smeared. Their plasma energy comes out about 0.7 eV (0.8 across c and 0.6 along c), which is too rough to count as a value, and the plasmon gets none either.", "Up to 8 eV, the mean ε₂ of the transitions between bands has local peaks of 5.0 at 4.5 eV, 6.9 at 5.2 eV, 6.0 at 6.1 eV and 7.3 at 7.1 eV. It is already over 1 at 0.3 eV, the lowest energy that is looked at, so no onset is given. But it falls under 1 higher up. Counting only energies below 5 eV, it stays there longest from 1.34 eV, and that stretch ends at 2.32 eV.", "Between 0.5 and 5 eV, a small sphere of it in water absorbs with its most prominent peak at 4.70 eV, where its cross-section for each volume is 28 μm² per μm³ and ε is 1.2 + 4.8i for the polarisation that absorbs most. The sphere's plasmon needs ε₁ near −3.5 and a small ε₂.", "From 7.80 eV to 7.90 eV, ε₁ is negative for one polarisation and positive for another, and that is the widest of several such stretches. But to count as hyperbolic it has to be larger in size than ε₂ in both, and no such range is 0.05 eV wide. Within that stretch it comes nearest at 7.87 eV, where ε is −0.10 + 2.9i across c and 0.09 + 3.4i along c.", "The remaining notes are on the crystal's structure and ground state.", "The magnetic order is undecided, since the lowest states are too close to rank with confidence.", "r²SCAN puts europium's filled 4f states too high, which often closes a gap, and then makes its magnetic order unreliable. In that functional the crystal's electrons nearly fill whole bands, so the real one may well be a semiconductor."]}, "run_times": {"this_property": ["r²SCAN single point with independent-particle optics (8 atoms, 576 k-points, 113 bands, k·p interpolation between the k-points, spin-polarised): 2.8 min on 4 vCPUs (Intel Xeon)."]}}